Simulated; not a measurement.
{"formula": "Ba2GaNbO6", "space_group": "R-3m", "property": "electric field gradients and quadrupole couplings", "method": {"name": "r²SCAN", "program": "dft", "known_error": "In our tests on 74 crystals, 83 quadrupole couplings of various elements lay typically 10% from the measured ones, and within 25% four times in five, though small ones can be far off."}, "notes": ["The gradients are for atoms at rest. Vzz is the tensor's principal value of largest size. A coupling is the size of eQVzz/h, for the isotope's tabulated quadrupole moment Q (Stone, IAEA, INDC(NDS)-0833, 2021). A site's number counts its element's sites in the structure's order.", "The remaining notes are on the crystal's structure and ground state.", "In a wide-gap oxide of Ti, V, Nb, Ta, Mo or W, the gap in r²SCAN is typically 0 to 15% below the measured edge of absorption, by our tests."], "structure": {"cell": {"a": 5.797, "c": 28.47}, "sites": [["Ba", "6c", 0, 0, 0.1285], ["Ba", "6c", 0, 0, 0.2827], ["Ga", "6c", 0, 0, 0.4054], ["Nb", "3a", 0, 0, 0], ["Nb", "3b", 0, 0, 0.5], ["O", "18h", 0.1544, 0.8456, 0.4565], ["O", "18h", 0.1639, 0.8361, 0.0398]], "relaxed_in": "r²SCAN", "starting_structure": "a calculated one from the Alexandria database"}, "values": {"sites": {"Ba1": {"Vzz_1e21_V_per_m2": 3.91, "asymmetry": 0.0, "isotope": "137Ba", "quadrupole_coupling_size_MHz": 22.3, "highest_NQR_line_MHz": 11.1}, "Ba2": {"Vzz_1e21_V_per_m2": -0.47, "asymmetry": 0.0, "isotope": "137Ba", "quadrupole_coupling_size_MHz": 2.71, "highest_NQR_line_MHz": 1.35}, "Ga": {"Vzz_1e21_V_per_m2": 1.26, "asymmetry": 0.0, "Vzz_axis": "along c", "isotope": "69Ga", "quadrupole_coupling_size_MHz": 5.2, "highest_NQR_line_MHz": 2.6}, "Nb1": {"Vzz_1e21_V_per_m2": 2.82, "asymmetry": 0.0, "isotope": "93Nb", "quadrupole_coupling_size_MHz": 21.9, "highest_NQR_line_MHz": 3.64}, "Nb2": {"Vzz_1e21_V_per_m2": -6.19, "asymmetry": 0.0, "isotope": "93Nb", "quadrupole_coupling_size_MHz": 47.9, "highest_NQR_line_MHz": 7.98}, "O1": {"Vzz_1e21_V_per_m2": 3.82, "asymmetry": 0.3, "isotope": "17O", "quadrupole_coupling_size_MHz": 2.36, "highest_NQR_line_MHz": 0.697}, "O2": {"Vzz_1e21_V_per_m2": 5.33, "asymmetry": 0.07, "isotope": "17O", "quadrupole_coupling_size_MHz": 3.3, "highest_NQR_line_MHz": 0.988}}}, "ground_state": {"method": "r²SCAN", "program": "dft", "energy_above_hull_meV_per_atom": 45, "magnetic_order": "none"}, "notes_on_the_results": {"notes": ["By Löwdin's projections, Ga's p orbital along the axis of Vzz holds 0.46 electrons, and the two across it 0.46 each on average. These counts move charge from anions to cations, so they compare only between sites with like neighbours, and to about 0.03 electron. In our tests an imbalance of under 0.2 electron followed the gradient poorly.", "The remaining notes are on the crystal's structure and ground state.", "The crystal lies 45 meV per atom above another structure of this formula, one from Alexandria in space group Fm-3m."]}, "run_times": {"this_property": ["r²SCAN single point with electric field gradients (20 atoms, 196 k-points): 19 s on 4 vCPUs (AMD EPYC).", "r²SCAN single point (20 atoms, 196 k-points): 20 s on 4 vCPUs (AMD EPYC).", "Together these used 2.6 vCPU-minutes."]}}